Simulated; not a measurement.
{"formula": "Cs3AsCl6", "space_group": "P2_1/c", "property": "refractive index and optical absorption", "method": {"name": "r²SCAN+rVV10 by independent particles, moved to HSE06's gap, without excitons, local fields, phonons or spin–orbit coupling", "program": "dft", "known_error": "In our tests on 54 crystals with direct gaps over 1.2 eV, it missed the refractive index measured below the gap by 3% on average, while Abbe numbers were about a quarter too high, and absorption near the edge was often only half the measured."}, "notes": ["The onsets rest on HSE06's gap, which is too narrow in such halides, and leave out excitons, which lower a real edge and so take back part of that error. In our tests on five, that gap lay from 1.5 eV under the measured edge of absorption to 0.3 above it.", "Coordinates of k are in the reciprocal axes of the conventional cell.", "The remaining notes are on the crystal's structure and ground state.", "The gap of a halide in r²SCAN+rVV10 is typically 25 to 35% too narrow, by our tests."], "caution": "Some of these results are doubtful; see the notes after them.", "values": {"refractive_index_at_long_wavelengths": 1.81, "electronic_permittivity": 3.27, "refractive_index_at_589_nm": 1.86, "refractive_index_at_589_nm_by_polarisation": {"at 15° from a": 1.86, "at 19° from c": 1.87, "along b": 1.87}, "birefringence_at_long_wavelengths": 0.013, "birefringence_at_589_nm": 0.015, "abbe_number": 20, "onset_of_direct_absorption_at_1_per_μm_eV": 4.43, "onset_above_band_gap_eV": 0.03, "onset_of_direct_absorption_at_10_per_μm_eV": 4.51, "direct_absorption_at_589_nm_per_μm": 0, "efficiency_of_an_ideal_solar_cell_0.5_μm_thick_by_direct_absorption_percent": 0.0}, "structure": {"cell": {"a": 7.522, "b": 8.292, "c": 13.58, "beta": 123.99}, "sites": [["Cs", "2a", 0, 0, 0], ["Cs", "4e", 0.2823, 0.0742, 0.7532], ["As", "2d", 0.5, 0, 0.5], ["Cl", "4e", 0.2035, 0.0251, 0.2855], ["Cl", "4e", 0.2546, 0.6541, 0.0358], ["Cl", "4e", 0.3947, 0.2371, 0.0459]], "relaxed_in": "r²SCAN+rVV10", "starting_structure": "a calculated one from the Alexandria database"}, "ground_state": {"method": "r²SCAN+rVV10", "program": "dft", "energy_above_hull_meV_per_atom": 64, "magnetic_order": "none"}, "notes_on_the_results": {"notes": ["Every transition is moved up by 0.64 eV, which makes the least direct gap 4.43 eV, as in HSE06. The band gap in HSE06 is 4.40 eV, and without phonons nothing is absorbed between the two.", "The transition across r²SCAN+rVV10's least direct gap, at the zone-boundary point k = (0, 0.5, 0.5), is allowed: its Kane energy 2|p|²/m is 1.57 eV, as a mean over polarisations. Several states lie at each end, and the Kane energy is summed over those at one end. Another strong transition lies only 0.13 eV higher, and isn't counted.", "The polarisations' onsets lie close together: their spread, from where one reaches 1 per μm to where all do, is 0.04 eV.", "Up to 11 eV, the mean ε₂, smoothed by 0.1 eV, has peaks of 6.3 at 4.8 eV, 7.7 at 6.5 eV and 2.5 at 9.1 eV.", "Spin–orbit coupling, which is left out, narrows the least direct gap by 0.10 eV, and may move the onsets by as much.", "The remaining notes are on the crystal's structure and ground state.", "Learned potentials relaxed some other structures of this formula and put them higher, and DFT didn't calculate them, so one may still be lower."]}, "run_times": {"this_property": ["HSE06 single point with band energies (20 atoms, 8 k-points, bands at 5 k-points): 52 s on 16 vCPUs (Intel Xeon).", "r²SCAN+rVV10 single point with independent-particle optics (20 atoms, 24 k-points, 12-point k-mesh for the optics, 204 bands, k·p interpolation between the k-points): 36 s on 16 vCPUs (Intel Xeon).", "r²SCAN+rVV10 single point with independent-particle optics (20 atoms, 24 k-points, 1 k-point for the optics, 56 empty bands): 16 s on 16 vCPUs (Intel Xeon).", "Together these used 28 vCPU-minutes."]}}